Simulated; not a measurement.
{"formula": "K3NpMo2O10", "space_group": "P-1", "property": "effective masses", "method": {"name": "r²SCAN without spin–orbit coupling or phonons, as the bare bands' conductivity masses, averaged over each edge's carriers at 300 K", "program": "The DFT code and BoltzTraP2 26.3.1"}, "notes": ["A carrier's mass is the harmonic mean over directions.", "The distance to the next band is the least at one k-point, among the states within 0.1 eV of the edge.", "The moments are held in their order, which a real crystal may have lost at 300 K. Another order, even of nearly the same energy, can halve or double a heavy mass.", "Values are capped at 50 mₑ. A heavier mass is only rough, and the interpolation's noise can make it far too light.", "In reality an actinide's 5f bands are much changed by spin–orbit coupling and by correlation, which are left out, so the figures for any edge that is made of them are only a rough guide.", "Coordinates of k are in the reciprocal axes of the conventional cell.", "The remaining notes are on the crystal's structure and ground state.", "A partly filled 5f shell has several states in r²SCAN, and a calculation can end in one that is up to 0.1 eV per atom above the lowest, with another gap and another ranking of the magnetic orders.", "The ground state's moments on neptunium are the spins alone, without the orbital moments that spin–orbit coupling brings. The real moments on neptunium, and their order, may be quite different, or they may vanish.", "r²SCAN puts the filled 5f levels of neptunium too high and the empty ones too low, so the real gap may be much wider than r²SCAN's, as it was by 1.5 to 2 eV in our tests of three dioxides.", "With spin–orbit coupling a gap in r²SCAN is usually too narrow, so it needn't be nearer the real one than the gap without.", "r²SCAN can choose the wrong magnetic order, or give one to a crystal that really has none."], "caution": "Some of these results are doubtful; see the notes after them.", "structure": {"cell": {"a": 7.391, "b": 7.904, "c": 10.303, "alpha": 91.33, "beta": 94.51, "gamma": 109.41}, "sites": [["K", "2i", 0.212, 0.3409, 0.2311], ["K", "2i", 0.268, 0.6218, 0.5954], ["K", "2i", 0.2809, 0.1178, 0.9299], ["Np", "2i", 0.1421, 0.797, 0.2614], ["Mo", "2i", 0.2505, 0.6108, 0.938], ["Mo", "2i", 0.3025, 0.1284, 0.5738], ["O", "2i", 0.0863, 0.383, 0.923], ["O", "2i", 0.0983, 0.5864, 0.3465], ["O", "2i", 0.1725, 0.1927, 0.6936], ["O", "2i", 0.1651, 0.7572, 0.846], ["O", "2i", 0.167, 0.9219, 0.4888], ["O", "2i", 0.1728, 1.0008, 0.171], ["O", "2i", 0.3187, 0.6933, 0.1041], ["O", "2i", 0.3664, 0.2993, 0.4643], ["O", "2i", 0.4615, 0.6143, 0.8717], ["O", "2i", 0.4855, 0.8951, 0.3479]], "relaxed_in": "r²SCAN", "starting_structure": "a calculated one from the Materials Project"}, "values": {"electron_mass_mₑ": 40, "electron_masses_by_direction_mₑ": {"along a": 15, "at 38° from the normal to the ab plane": "over 50", "at 41° from the normal to the ac plane": "over 50"}, "electron_density_of_states_mass_mₑ": 19, "effective_density_of_conduction_states_at_300_K_per_cm3": 2.1e+21, "conduction_bottom_at": "near k = (0.18, 0.07, −0.09)", "distance_to_the_next_conduction_band_of_its_spin_eV": 0.04, "hole_mass_mₑ": "over 50", "hole_masses_by_direction_mₑ": {"along a": 41, "at 26° from the normal to the ab plane": "over 50", "at 29° from the normal to the ac plane": "over 50"}, "hole_density_of_states_mass_mₑ": 23, "effective_density_of_valence_states_at_300_K_per_cm3": 2.7e+21, "valence_top_at": "zone-boundary point k = (0, 0.5, −0.5)", "distance_to_the_next_valence_band_of_its_spin_eV": 0.04}, "ground_state": {"method": "r²SCAN", "program": "dft", "energy_above_hull_meV_per_atom": 0, "magnetic_order": "antiferromagnetic", "kind_of_order_is_decided_in_this_method": false}, "notes_on_the_results": {"notes": ["The conduction band comes within 0.02 eV of its bottom at Γ too.", "Electrons, whose edge lies at a point near k = (0.18, 0.07, −0.09): 15.1 mₑ along a, 140 at 38° from the normal to the ab plane and 760 at 41° from the normal to the ac plane, with a harmonic mean of 40.3. Their band comes within 0.02 eV of that edge at Γ, where the gap counts as direct. Their density-of-states mass, with all bands and valleys, is 19.2 mₑ. At the edge's own wavevector, the next band of its spin lies 0.08 eV higher. Among the states within 0.1 eV of the edge, that vertical distance falls to about 0.04 eV.", "The valence band comes within 0.02 eV of its top at Γ too.", "Holes, whose edge lies at the zone-boundary point k = (0, 0.5, −0.5): 41.4 mₑ along a, 20000 at 26° from the normal to the ab plane and over 54000 at 29° from the normal to the ac plane, with a harmonic mean of 120. Their band comes within 0.02 eV of that edge at Γ, where the gap counts as direct. Their density-of-states mass, with all bands and valleys, is 22.8 mₑ. At the edge's own wavevector, the next band of its spin lies 0.04 eV lower. Among the states within 0.1 eV of the edge, that vertical distance is no smaller.", "The gap of these bands, 1.92 eV, is well under HSE06's, 3.96, so their edges may be other states than the real ones, or have other shapes.", "The remaining notes are on the crystal's structure and ground state.", "The magnetic order is undecided, since the lowest states are too close to rank with confidence."], "on_the_method": {"known_error": "We have no test on magnets or on bands as narrow as its electrons' and holes', whose masses depend strongly on the functional, and whose real carriers often hop as small polarons."}}, "run_times": {"this_property": ["r²SCAN single point with band energies, 2 runs (32 atoms, 75 k-points, spin-polarised): 11 min (bands at 51 k-points) and 25 min (bands at 320 k-points) on 16 vCPUs (Intel Xeon).", "r²SCAN single point with band energies, 3 runs (32 atoms, 75 k-points, spin-polarised): from 5.4 min (bands at 2 k-points) to 12 min (bands at 128 k-points) on 32 vCPUs (Intel Xeon), summing to 29 min.", "BoltzTraP2, band interpolation and Boltzmann transport (32 atoms, 14 bands, 143 irreducible k-points): 4 s on 4 vCPUs (AMD EPYC).", "Together these used 25 vCPU-hours."]}}